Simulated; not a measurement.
{"step": "SiH2OC(CH3)(CHC(CH3)(O))* → SiHOC(CH3)(CHC(CH3)(O))* + H*", "face": "Cu(111)", "about": "Part of a network of reactions for the thermal atomic layer deposition of Cu on itself. The slab was cut from the crystal at rev-vdW-DF2's lattice (a = 3.608 Å), and is 6.2 Å thick, with its lowest 50% of atoms held. In rev-vdW-DF2's tests of this slab with Cl, CO and an adatom, a finer k-mesh than the energies' moved an energy of adsorption by up to 0.02 eV (1.4%), a wider cell (where the site was the same) by 0.03 eV (2.2%), and more held layers by 0.04 eV (3.0%), where the percentages are of those energies' mean size.", "method": "Plane-wave PAW DFT in our DFT code. rev-vdW-DF2 made the structures and vibrations, from starts that learned potentials proposed, and r²SCAN+rVV10, optB88-vdW and RPBE are single points on those structures. optB88-vdW is close kin to rev-vdW-DF2, so their agreement shows little, and RPBE has no dispersion, so it binds large fragments too weakly. A star marks what is adsorbed. Each fragment is alone in its cell on a clean face, where a film that grows is crowded and rough. Energies are electronic, with no zero-point energy unless they say so. The slab is Cu64, with its lowest 32 atoms held, in a cell of 0.90 nm² by 22.5 Å, with a dipole correction. Its k-mesh is 2×2 shifted for structures and 4×4 shifted for energies, which are extrapolated from a Gaussian smearing of 0.2 eV. Each energy had a search for lower electronic states. rev-vdW-DF2's also tested for a magnet, and the other methods have spin only where it found one. Wavenumbers are with the slab held still, so by the reduced mass the stretch of a bond to one of its atoms is too low, by up to about half where that atom is much the lighter. Reactants and products are each at their lowest found, and apart, from runs that aren't among those timed here. Atoms count as bonded within 1.22 times the sum of their covalent radii plus 0.1 Å, and hollows of different stacking aren't told apart.", "search": "The learned potential PET-MAD began 18 scans and 40 guesses with the bonds half made, and refined the lowest, which it also tried at 24 other places. Another learned potential climbed from 32 copies of the lowest tops. DFT tried 4 of the lowest paths, and a lower one may exist. Moves between sites and conformers are taken to be faster than the step. One calculator jumped between all these structures, which is the likely cause of any warning on its trajectory's energy.", "known_errors": ["Against 15 barriers of small molecules on Ru, Rh, Ir and NiAl, derived from measurements (three are those of functionals that match molecular beams, one of them RPBE), the mean absolute error was 0.41 eV (46% of the mean size) in rev-vdW-DF2, 0.50 (55%) in r²SCAN+rVV10, 0.35 (39%) in optB88-vdW and 0.16 (18%) in RPBE. On average rev-vdW-DF2 put the 7 from the gas 0.56 eV (77%) too low, the 5 splittings on the surface 0.29 eV (31%) too low and the 3 recombinations 0.28 eV (22%) too high. In rev-vdW-DF2, 29 differences between them of over 0.2 eV (0.87 on average) were 58% off, and 86% had the right sign. So rev-vdW-DF2 missed our pass mark (0.2 eV and 25%, with differences under 50% off and 85% right in sign). RPBE met it. Trends between faces are barely tested. No measured case had a halogen, a precursor or a large ligand, or was on Mo or a silicide.", "A random 162 steps were searched again on PET-MAD alone, about three times as hard and from another seed. In rev-vdW-DF2 its top was over 0.1 eV lower (about 14% of a typical barrier) in 24, and that much higher in 11. Only 10 of the lower ones were converged saddles that lead to the products, and those were at most 0.5 eV lower.", "As a test of the program alone, VASP made r²SCAN+rVV10 single points on the same structures for 1099 steps of smaller fragments without spin. Its barriers differed from our DFT code's by a mean 0.004 eV (0.6% of their mean size), and by at most 0.03."], "outcome": "The top is a saddle that was converged on DFT's forces, with a negative curvature along its mode. DFT relaxations from its two sides gave the structures before and after it. Those could stop at 0.05 eV/Å, so either may be a shelf and no true minimum.", "top_above_the_reactants_eV": {"rev-vdW-DF2": 0.31, "r²SCAN+rVV10": 0.25, "optB88-vdW": 0.39, "RPBE": 0.31, "range": "0.14 eV, 44% of their mean size (0.14 eV without RPBE)"}, "reaction_energy_eV": {"rev-vdW-DF2": 0.07, "r²SCAN+rVV10": -0.01, "optB88-vdW": 0.15, "RPBE": -0.02, "range": "0.17 eV, of values near zero (0.16 eV without RPBE)", "signs": "too near zero to tell"}, "rates": {"about": "By transition-state theory, at kT/h over the highest in free energy of the top and the two sides, with no tunnelling, diffusion or count of equivalent paths. Where two fragments meet, a constant is per site, and is to be multiplied by both coverages. The adsorbate's atoms vibrate harmonically on a rigid slab, with imaginary modes and those under 50 cm⁻¹ raised to that, which understates the entropy of what is loosely bound.", "°C": [200, 300, 400], "forward": {"rev-vdW-DF2_zero_point_change_to_the_top_eV": -0.08, "rev-vdW-DF2_prefactor_over_the_top_at_300_°C_per_s": "4.4e+12", "log10_rate_constant_per_s": {"rev-vdW-DF2": [10.2, 10.7, 11.0], "r²SCAN+rVV10": [10.8, 11.2, 11.5], "optB88-vdW": [9.3, 9.9, 10.4], "RPBE": [10.1, 10.6, 11.0], "range": [1.5, 1.3, 1.1], "range_without_RPBE": [1.5, 1.3, 1.1]}}, "backward": {"rev-vdW-DF2_zero_point_change_to_the_top_eV": -0.06, "rev-vdW-DF2_prefactor_over_the_top_at_300_°C_per_s": "9.8e+12", "log10_rate_constant_per_s": {"rev-vdW-DF2": [11.0, 11.4, 11.7], "r²SCAN+rVV10": [10.8, 11.3, 11.6], "optB88-vdW": [11.0, 11.4, 11.7], "RPBE": [10.0, 10.6, 11.0], "range": [1.0, 0.8, 0.7], "range_without_RPBE": [0.2, 0.1, 0.1]}}}, "in_rev-vdW-DF2": {"apart": {"SiH2OC(CH3)(CHC(CH3)(O))*": "O to 1 Cu; Si to 3 Cu", "SiHOC(CH3)(CHC(CH3)(O))*": "O to 1 Cu; Si to 3 Cu", "H*": "H to 3 Cu"}, "along_the_path": {"before": {"eV_against_the_top_on_the_structures_mesh": -0.24, "parting_Si15–H16_Å": 1.6, "bonded": "O to 1 Cu; Si to 3 Cu; H to 1 Cu"}, "top": {"eV_against_the_top_on_the_structures_mesh": 0.0, "parting_Si15–H16_Å": 2.1, "bonded": "O to 1 Cu; Si to 3 Cu; H to 1 Cu"}, "after": {"eV_against_the_top_on_the_structures_mesh": -0.15, "parting_Si15–H16_Å": 2.93, "bonded": "O to 1 Cu; Si to 3 Cu; H to 3 Cu"}}, "at_the_top": {"bonds_to_the_slab_Å": {"O6–Cu(s)": [2.12], "Si15–Cu(s)": [2.31, 2.35, 2.57], "H16–Cu(s)": [1.62]}, "own_bonds_Å": {"C1–C5": 1.5, "C5–O6": 1.26, "C5–C7": 1.45, "C7–C9": 1.37, "C9–C10": 1.49, "C9–O14": 1.34, "O14–Si15": 1.73, "Si15–H17": 1.5}, "bader_charge_e": -0.18, "bader_charges_e": {"C1": -0.0, "C5": 0.84, "O6": -1.13, "C7": -0.07, "C9": 0.59, "C10": 0.01, "O14": -1.35, "Si15": 1.57}, "work_function_eV": {"clean": 5.02, "with_it": 4.04}, "d_band_centre_of_the_bonded_atoms_when_clean_eV": -2.44, "largest_move_of_a_slab_atom_Å": 0.12, "wavenumbers_cm-1": "581i 49 52 65 90 101 122 132 149 164 176 197 221 254 344 369 391 490 508 557 579 594 622 780 800 820 967 982 992 1006 1006 1164 1252 1319 1331 1350 1372 1396 1402 1412 1419 1497 1557 2109 2896 2907 2972 2999 3042 3055 3059", "structure_Å": "C1 0.00 0.00 3.46; H2 -0.45 0.70 2.73; H3 0.94 0.45 3.80; H4 -0.71 -0.13 4.28; C5 0.32 -1.29 2.75; O6 1.41 -1.37 2.14; C7 -0.56 -2.44 2.81; H8 -0.06 -3.40 2.67; C9 -1.90 -2.47 3.13; C10 -2.64 -3.73 3.39; H11 -3.13 -3.67 4.38; H12 -1.99 -4.61 3.35; H13 -3.45 -3.85 2.64; O14 -2.65 -1.36 3.19; Si15 -3.48 -0.55 1.90; H16 -2.58 1.24 1.28; H17 -4.30 0.32 2.80; Cu(s) 1.47 -2.03 0.12; Cu(s) -3.69 -2.00 0.06; Cu(s) -5.00 0.17 -0.04; Cu(s) -2.33 0.21 0.04"}}, "run_times": ["a search for a fragment's poses with the learned potential PET-MAD (81 atoms): 952 s on 16 vCPUs (AMD EPYC).", "a search for a step's saddles with the learned potential PET-MAD (81 atoms): 2,103 s on 16 vCPUs (Intel Xeon).", "rev-vdW-DF2 search for a saddle and its ends in our DFT code, with the learned potential PET-MAD choosing the steps, 2 runs (81 atoms): 566 to 628 s each on 16 vCPUs (AMD EPYC, Intel Xeon).", "rev-vdW-DF2 relaxation of a slab in our DFT code (64 atoms): 33 s on 16 vCPUs (AMD EPYC).", "rev-vdW-DF2 single point on a slab in our DFT code, with a search for lower electronic states, 3 runs (64 to 81 atoms): 61 to 372 s each on 16 vCPUs (AMD EPYC, Intel Xeon).", "r²SCAN+rVV10 single point on a slab in our DFT code, with a search for lower electronic states, 2 runs (64 to 81 atoms): 156 to 334 s each on 16 vCPUs (AMD EPYC, Intel Xeon).", "optB88-vdW single point on a slab in our DFT code, with a search for lower electronic states, 2 runs (64 to 81 atoms): 51 to 58 s each on 16 vCPUs (AMD EPYC).", "RPBE single point on a slab in our DFT code, with a search for lower electronic states, 2 runs (64 to 81 atoms): 42 to 63 s each on 16 vCPUs (AMD EPYC, Intel Xeon).", "searches for saddles and their ends with a learned potential, and not DFT (81 atoms): 19 s on one shared H100.", "rev-vdW-DF2 force constants of an adsorbate by finite differences in our DFT code, 3 runs (81 atoms): 370 to 1,559 s each on 16 vCPUs (AMD EPYC, Intel Xeon)."]}